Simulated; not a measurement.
{"formula": "Ni5Sb", "space_group": "Cmme", "property": "orbital make-up of the electronic states", "method": {"name": "r²SCAN, with Löwdin's projections of the states", "program": "our DFT code", "known_error": "In our tests on 61 crystals, our DFT code and VASP agreed within 0.05 eV on a centre and 1 point on a share nine times in ten, but another choice of orbitals often changes a share by 10 to 60% of itself, and typically moves a centre by 0.1 eV, or by 0.3 for an early metal's d and 0.7 for a metal's p."}, "notes": ["Our DFT code projects the states on free atoms' orbitals, made orthogonal by Löwdin's method, and our own script averages over energy, so counts and shares are approximate.", "A shell's centre is the mean energy of the middle 80% of its filled states, over all its element's atoms, and its marks are the means around their 10% and 90% points. Its count includes its share of the bonds, so a formally empty shell has one too.", "Energies are from the Fermi level, and states are counted down to −12 eV, or −17 for Sb 5s and Sb 5p. A shell may have gaps between its marks, so its centre is a mean and needn't be a level. Weight in a distant band can pull a mark far out, and the centre too.", "Densities of states are of both spins, and are converged to about 5%, except beside narrow peaks and in dips. Those at the Fermi level are averaged over about 0.1 eV, so beside a steep edge they take in its tail.", "The rest of the states lies in shells that aren't named, such as most elements' outer s, or in no orbital, as between the atoms. Most metals' empty p shells aren't projected on, so their neighbours' counts and shares take in part of that weight.", "These states are calculated without spin–orbit coupling, which would split Sb 5p."], "caution": "The crystal's structure or ground state is in some doubt; see the notes after the results.", "structure": {"cell": {"a": 5.132, "b": 7.117, "c": 7.81}, "sites": [["Ni", "4a", 0.25, 0, 0], ["Ni", "4g", 0, 0.25, 0.181], ["Ni", "4g", 0, 0.25, 0.4948], ["Ni", "8l", 0.25, 0, 0.3447], ["Sb", "4g", 0, 0.25, 0.83]], "relaxed_in": "r²SCAN", "starting_structure": "a calculated one from the Alexandria database"}, "values": {"filled_shells": {"Ni 3d": {"electrons_per_atom": 8.9, "centre_eV": -2.02, "lower_mark_eV": -3.9, "upper_mark_eV": -0.6}, "Sb 5s": {"electrons_per_atom": 1.6, "centre_eV": -11.23, "lower_mark_eV": -12.6, "upper_mark_eV": -5.4}, "Sb 5p": {"electrons_per_atom": 3.6, "centre_eV": -5.45, "lower_mark_eV": -7.6, "upper_mark_eV": -2.3}}, "states_at_the_fermi_level_per_eV_per_atom": 1.11, "mean_states_per_eV_per_atom_in_ranges_from_the_fermi_level": {"−1.5 to 0 eV": 1.9, "−0.3 to 0 eV": 1.0, "0 to 0.3 eV": 0.89, "0 to 1.5 eV": 0.51}, "shares_at_the_fermi_level_percent": {"Ni 3d": 91, "Sb 5p": 4, "Sb 5s": 1, "the rest": 5}, "states_at_the_fermi_level_per_eV_per_atom_of_its_element": {"Ni 3d": 1.2, "Sb 5s": 0.055, "Sb 5p": 0.25}}, "ground_state": {"method": "r²SCAN", "program": "our DFT code", "energy_above_hull_meV_per_atom": 54, "magnetic_order": "antiferromagnetic", "kind_of_order_is_decided_in_this_method": false}, "notes_on_the_results": {"notes": ["Within 1.5 eV of the Fermi level the density of states, per eV and atom and averaged over about 0.1 eV, is highest (2.54) at −1.35 eV. Within 1.5 eV of the Fermi level it is lowest (0.27) at +1.35 eV.", "The remaining notes are on the crystal's structure and ground state.", "The magnetic order is undecided, since the lowest states are too close to rank with confidence. DFT often gives a metal weak moments that the real one lacks, so this one's may not be real."]}, "run_times": {"this_property": ["Our DFT code, r²SCAN single point with density of states (24 atoms, 243 k-points, 1,280-point k-mesh for the density of states, spin-polarised): 3.1 min on 16 vCPUs (AMD EPYC)."]}}